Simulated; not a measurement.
{"formula": "C3H14FGe2InN2O7", "space_group": "P-1", "property": "Bader charges", "method": {"name": "r²SCAN+rVV10, with Bader's analysis of the density", "program": "our DFT code", "known_error": "In our tests on over 100 crystals, our DFT code's and VASP's mean charges of an element differed by 0.01 e in the median, and by about 0.3 e at most, in perchlorates, where our DFT code's match a calculation with all the electrons."}, "notes": ["Sites are numbered by element in the order of the structure's list, and are given only where an element's atoms differ by 0.05 e or more.", "A Bader charge is not an oxidation state: in a salt it's usually smaller, and in an alloy it also counts how the atoms share the space.", "Our own script averages the atoms' charges, and gives any maximum of the density on a bond between two like atoms of a non-metal or metalloid to those atoms.", "The remaining notes are on the crystal's structure and ground state.", "The gap in r²SCAN+rVV10 is typically 20 to 30% too narrow, by our tests."], "caution": "The crystal's structure or ground state is in some doubt; see the notes after the results.", "structure": {"cell": {"a": 7.021, "b": 7.664, "c": 10.453, "alpha": 100.74, "beta": 93.16, "gamma": 91.42}, "sites": [["N", "2i", 0.1051, 0.0231, 0.2635], ["N", "2i", 0.1387, 0.6486, 0.1697], ["H", "2i", 0.0072, 0.4416, 0.6109], ["H", "2i", -0.0152, 0.0935, 0.2553], ["H", "2i", 0.0014, 0.5988, 0.1602], ["H", "2i", 0.0754, 0.1453, 0.6577], ["H", "2i", 0.1193, 0.9497, 0.4494], ["H", "2i", 0.1863, 0.6517, 0.4983], ["H", "2i", 0.2235, 0.4717, 0.37], ["H", "2i", 0.2107, 0.1126, 0.3053], ["H", "2i", 0.2255, 0.5456, 0.1397], ["H", "2i", 0.341, 0.7596, 0.3165], ["H", "2i", 0.3885, 0.3357, 0.5396], ["H", "2i", 0.3658, 1.0562, 0.6053], ["H", "2i", 0.4787, 0.1775, 0.446], ["H", "2i", 0.433, 0.9931, 0.7335], ["In", "2i", 0.1619, 0.8733, 0.0602], ["Ge", "2i", 0.3514, 0.5735, 0.828], ["Ge", "2i", 0.3564, 0.2201, 0.9486], ["C", "2i", 0.0762, 0.8918, 0.3485], ["C", "2i", 0.1456, 0.5933, 0.3967], ["C", "2i", 0.1881, 0.7244, 0.309], ["O", "2i", 0.1496, 0.1098, 0.9782], ["O", "2i", 0.1749, 0.7155, 0.8718], ["O", "2i", 0.2822, 0.3536, 0.8338], ["O", "2i", 0.3673, 0.2127, 0.4977], ["O", "2i", 0.3653, 0.9521, 0.6477], ["O", "2i", 0.4204, 0.3769, 0.0945], ["O", "2i", 0.4607, 0.9081, 0.1125], ["F", "2i", 0.3967, 0.5548, 0.6635]], "relaxed_in": "r²SCAN+rVV10", "starting_structure": "a measured one from the Crystallography Open Database"}, "values": {"mean_charges_e": {"N": -1.18, "H": 0.32, "In": 1.97, "Ge": 2.5, "C": 0.21, "O": -1.28, "F": -0.75}, "charges_of_unlike_sites_e": {"H1": 0.01, "H2": 0.45, "H3": 0.44, "H4": 0.06, "H5": 0.06, "H6": 0.05, "H7": 0.03, "H8": 0.43, "H9": 0.45, "H10": 0.03, "H11": 0.61, "H12": 0.62, "H13": 0.64, "H14": 0.62, "C1": 0.32, "C2": -0.03, "C3": 0.35, "O1": -1.3, "O2": -1.27, "O3": -1.31, "O4": -1.25, "O5": -1.26, "O6": -1.3, "O7": -1.29}, "mean_basin_volumes_Å3": {"N": 13.4, "H": 4.2, "In": 11.9, "Ge": 8.0, "C": 8.0, "O": 17.2, "F": 16.5}}, "ground_state": {"method": "r²SCAN+rVV10", "program": "our DFT code", "energy_above_hull_meV_per_atom": 70, "magnetic_order": "none"}, "notes_on_the_results": {"notes": ["The remaining notes are on the crystal's structure and ground state.", "The crystal's relaxation moved far from the starting structure.", "Its volume ends 6% smaller and its cell's c ends 7% shorter than in the measured structure from which it began. The calculation leaves out thermal and zero-point expansion."]}, "run_times": {"this_property": ["Our DFT code, r²SCAN+rVV10 single point with Bader charges (60 atoms, 72 k-points): 37 s on 16 vCPUs (AMD EPYC)."]}}